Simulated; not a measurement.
{"formula": "Al8SbAs7", "space_group": "F-43m", "property": "relaxed structure and formation energy", "method": {"name": "r²SCAN", "program": "dft", "known_error": "On compounds other than oxides and halides in our tests, it missed measured formation enthalpies by 0.06 eV per atom and volumes by 1.6% on average. Its competing phases and elements may have used one too. Put on one zero, their energies agreed within 0.13 meV per atom in nine of ten, but about one magnetic run in fifty ended in another state."}, "notes": ["A learned potential took the relaxation's first steps, and DFT finished it. No distortion of lower symmetry was looked for, except any that an order of spins or orbitals brings, so the crystal may be unstable against one.", "The values with spin–orbit coupling rest on a further run, with no atom moved. All the others leave it out.", "The hull is built from a list of measured and predicted phases of these elements, in the same method. Most of those were relaxed by a learned potential and then loosely by DFT, which in a few left the potential's cell as it was.", "A label such as Al1 counts that element's sites, in the structure's order.", "The formation energy is relative to fcc Al, rhombohedral Sb and black As (not its usual form).", "Our list of phases has no other structure of this formula, so none was compared.", "The gap in r²SCAN is typically 20 to 30% too narrow, by our tests.", "With spin–orbit coupling a gap in r²SCAN is usually too narrow, so it needn't be nearer the real one than the gap without."], "caution": "Some of these results are doubtful; see the notes after them.", "values": {"formation_energy_eV_per_atom": -0.561, "energy_above_hull_meV_per_atom": 20, "cohesive_energy_eV_per_atom": 3.77, "band_gap_eV": 1.38, "density_g_per_cm3": 3.78, "volume_Å3_per_atom": 23.67, "magnetic_order": "none", "formation_energy_with_spin_orbit_eV_per_atom": -0.561, "band_gap_with_spin_orbit_eV": 1.26, "dimensions_of_bonding": 3, "is_polar": false, "nearest_neighbours_Å": {"Al–As": 2.46, "Al–Sb": 2.59}, "neighbours": {"Al1": "3 As at 2.46 Å and 1 Sb at 2.59 Å [AlAs₃Sb tetrahedron]", "Al2": "4 As (1 at 2.48 and 3 at 2.49 Å) [AlAs₄ tetrahedron]", "Sb": "4 Al at 2.59 Å [tetrahedron]", "As1": "4 Al at 2.48 Å", "As2": "4 Al (2 at 2.46 and 2 at 2.49 Å)"}, "shortest_distances_of_other_pairs_Å": {"Al–Al": 3.9}, "lowest_mixture_of_other_formulas": [{"formula": "AlAs", "space_group": "F-43m", "share_of_atoms": 0.875, "formation_energy_eV_per_atom": -0.626, "structure_is_from": "the Materials Project"}, {"formula": "AlSb", "space_group": "F-43m", "share_of_atoms": 0.125, "formation_energy_eV_per_atom": -0.27, "structure_is_from": "the Materials Project"}], "energy_above_that_mixture_meV_per_atom": 20}, "structure": {"cell": {"a": 11.485}, "sites": [["Al", "16e", 0.13, 0.13, 0.13], ["Al", "16e", 0.6246, 0.6246, 0.6246], ["Sb", "4a", 0, 0, 0], ["As", "4b", 0.5, 0.5, 0.5], ["As", "24g", 0.5004, 0.25, 0.25]], "relaxed_in": "r²SCAN", "before_relaxation": {"source": "an ordered model of a disordered alloy, made by putting other elements into a structure from the Materials Project or the Crystallography Open Database and relaxing it with the learned potential PET-OMat", "space_group": "F-43m", "cell": {"a": 11.595}, "sites": [["Al", "16e", 0.1299, 0.1299, 0.1299], ["Al", "16e", 0.6247, 0.6247, 0.6247], ["Sb", "4a", 0, 0, 0], ["As", "4b", 0.5, 0.5, 0.5], ["As", "24g", 0.5004, 0.25, 0.25]]}}, "notes_on_the_results": {"notes": ["Through its 3 As, Al1 shares corners with 9 Al (Al–As–Al 105 to 110°). Through its 4 As, Al2 shares corners with 12 Al (Al–As–Al 109 to 110°). That count leaves out Sb.", "No moments survive from a start with parallel spins.", "Whether the band gap is direct is left open, since the calculated cell is nearly 8 copies of a smaller one, whose bands it folds together."]}, "run_times": {"relaxation_and_ground_state": ["The learned potential PET-MAD, first guess at the structure, which DFT may not use (16 atoms): 9 s on 4 vCPUs (Intel Xeon).", "r²SCAN single point, 3 runs (16 atoms): from 8 s (16 k-points) to 10 s (3×3×3 k-mesh, spin-polarised) on 4 vCPUs (AMD EPYC), summing to 27 s.", "r²SCAN relaxation (16 atoms, 3×3×3 k-mesh, 5 steps): 10 s on 4 vCPUs (AMD EPYC).", "r²SCAN single point with band energies, 2 runs (16 atoms, 3×3×3 k-mesh): 7 s (bands at 2 k-points) and 12 s (bands at 22 k-points) on 4 vCPUs (AMD EPYC).", "r²SCAN+SOC single point with band energies, 2 runs (16 atoms, 16 k-points): 13 s (bands at 8 k-points) and 13 s (with a search for the band edges over many further k-points) on 16 vCPUs (AMD EPYC).", "Together these used 11 vCPU-minutes."]}}